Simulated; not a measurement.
{"formula": "La7RuCl12", "space_group": "R-3", "property": "effective masses", "method": {"name": "r²SCAN+rVV10 without spin–orbit coupling or phonons, as the bare bands' conductivity masses, averaged over each edge's carriers at 300 K", "program": "The DFT code and BoltzTraP2 26.3.1"}, "notes": ["A carrier's mass is the harmonic mean over directions.", "The distance to the next band is the least at one k-point, among the states within 0.1 eV of the edge.", "The moments are held in their order, which a real crystal may have lost at 300 K. Another order, even of nearly the same energy, can halve or double a heavy mass.", "Values are capped at 50 mₑ. A heavier mass is only rough, and the interpolation's noise can make it far too light.", "The remaining notes are on the crystal's structure and ground state.", "r²SCAN+rVV10 can choose the wrong magnetic order, or give one to a crystal that really has none."], "caution": "Some of these results are doubtful; see the notes after them.", "structure": {"cell": {"a": 14.895, "c": 9.845}, "sites": [["La", "3a", 0, 0, 0], ["La", "18f", 0.0337, 0.165, 0.3304], ["Ru", "3b", 0, 0, 0.5], ["Cl", "18f", 0.0294, 0.5773, 0.16], ["Cl", "18f", 0.0399, 0.184, 0.8506]], "relaxed_in": "r²SCAN+rVV10", "starting_structure": "a calculated one from the Alexandria database"}, "values": {"electron_mass_mₑ": 7.3, "electron_masses_by_direction_mₑ": {"in the ab plane": 7.6, "along c": 6.8}, "electron_density_of_states_mass_mₑ": 8.7, "effective_density_of_conduction_states_at_300_K_per_cm3": 6.4e+20, "distance_to_the_next_conduction_band_of_its_spin_eV": 0.0, "hole_mass_mₑ": 5.7, "hole_masses_by_direction_mₑ": {"in the ab plane": "over 50", "along c": 2.0}, "hole_density_of_states_mass_mₑ": 5.7, "effective_density_of_valence_states_at_300_K_per_cm3": 3.5e+20, "distance_to_the_next_valence_band_of_its_spin_eV": 0.19}, "ground_state": {"method": "r²SCAN+rVV10", "program": "dft", "energy_above_hull_meV_per_atom": 88, "magnetic_order": "antiferromagnetic", "kind_of_order_is_decided_in_this_method": false}, "notes_on_the_results": {"notes": ["Holes: 65 mₑ in the ab plane and 2.02 along c, with a harmonic mean of 5.71. Their density-of-states mass, with all bands and valleys, is 5.74 mₑ. At the edge's own wavevector, the next band of its spin lies 0.47 eV lower. Among the states within 0.1 eV of the edge, that vertical distance falls to about 0.19 eV.", "The magnetic cell is twice as large as the crystal's primitive cell. That folds the bands, so the next band can be the same one, brought from another wavevector.", "The remaining notes are on the crystal's structure and ground state.", "The crystal's relaxation moved far from the starting structure.", "Against the structure on which the magnetic orders were first compared, the lowest one's relaxation shifts atoms by up to 0.06 Å.", "In r²SCAN+rVV10, a gap as narrow as this crystal's is often half the real one, or less."], "on_the_method": {"known_error": "We have no test on magnets or on bands as narrow as its electrons' and holes', whose masses depend strongly on the functional, and whose real carriers often hop as small polarons."}}, "run_times": {"this_property": ["r²SCAN+rVV10 single point with band energies, 5 runs (40 atoms, 81 k-points, spin-polarised): from 77 s (bands at 12 k-points) to 30 min (bands at 320 k-points) on 16 vCPUs (Intel Xeon), summing to 69 min.", "BoltzTraP2, band interpolation and Boltzmann transport (40 atoms, 26 bands, 340 irreducible k-points): 5 s on 4 vCPUs (AMD EPYC).", "Together these used 18 vCPU-hours."]}}